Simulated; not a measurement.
{"formula": "GaAlAs2", "space_group": "P-4m2", "property": "phonon spectrum", "method": {"name": "harmonic phonons by finite displacements in r²SCAN", "program": "The DFT code for the forces and phonopy 4.13 for the dynamical matrices, with our own scripts for the force constants, their interpolation and the sums", "known_error": "In our tests of r²SCAN on insulators without moments, the highest optical frequency at Γ, without any longitudinal shift, was typically 1.3% from the measured one (91 crystals) and the entropy at 298 K 1.2% (62), with nine in ten within about 6 and 4%, but one soft polar mode was 30% too low. Those tests had phonopy's usual interpolation, and not this one, which hasn't been tested against measurement. It's least sure for the softest sound waves, which it can make too stiff or too soft, and so for the displacements, above all in layers, chains or molecules."}, "notes": ["The force constants are from frozen waves at 10 distinct wavevectors, on a superlattice that is at least 16 Å across.", "The LO–TO splitting is from Born charges and ε∞ found by perturbation theory with r²SCAN.", "The optical frequencies at Γ are without the shift of the longitudinal modes.", "The sums over the modes are given whether or not the crystal survives to each temperature, and leave out anharmonicity and thermal expansion.", "An instability between the calculated wavevectors could be missed, as could a weak one to a uniform strain.", "The Debye temperature is that of a Debye spectrum with the same mean frequency, and can lie far from the usual one, which rests on the sound waves.", "The remaining notes are on the crystal's structure and ground state.", "The gap in r²SCAN is typically 20 to 30% too narrow, by our tests."], "structure": {"cell": {"a": 4.013, "c": 5.668}, "sites": [["Ga", "1a", 0, 0, 0], ["Al", "1c", 0.5, 0.5, 0.5], ["As", "2g", 0, 0.5, 0.2507]], "relaxed_in": "r²SCAN", "starting_structure": "an ordered model of a disordered alloy, made by putting other elements into a structure from the Materials Project or the Crystallography Open Database and relaxing it with the learned potential PET-OMat"}, "values": {"has_imaginary_modes": false, "highest_frequency_cm-1": 394, "optical_frequencies_at_gamma_cm-1": [94, 94, 219, 248, 248, 252, 354, 354, 375], "highest_longitudinal_frequency_at_gamma_cm-1": 394, "frequencies_at_zone_boundary_cm-1": {"R": [64, 66, 75, 78, 212, 215, 239, 246, 250, 355, 356, 366], "Z": [72, 72, 89, 89, 130, 154, 245, 245, 277, 346, 346, 394], "X": [76, 92, 109, 125, 172, 174, 234, 245, 263, 343, 348, 360], "M": [81, 93, 93, 109, 215, 224, 241, 241, 243, 334, 365, 365], "A": [100, 126, 126, 137, 192, 202, 226, 226, 257, 338, 343, 343]}, "dispersion_cm-1": {"(ζ, 0, 0)": {"ζ = 0": [0, 0, 0, 94, 95, 219, 248, 252, 257, 354, 374, 375], "ζ = 1/8*": [25, 36, 58, 96, 108, 213, 246, 248, 260, 354, 368, 374], "ζ = 1/4*": [48, 70, 97, 103, 132, 202, 236, 247, 262, 351, 357, 368], "ζ = 3/8*": [66, 95, 97, 124, 151, 191, 232, 246, 263, 348, 349, 361], "ζ = 1/2": [76, 92, 109, 125, 172, 174, 234, 245, 263, 343, 348, 360]}, "(ζ, ζ, 0)": {"ζ = 0": [0, 0, 0, 94, 95, 219, 248, 252, 257, 354, 374, 375], "ζ = 1/8*": [46, 46, 74, 108, 111, 209, 239, 250, 261, 350, 363, 375], "ζ = 1/4": [78, 79, 112, 131, 148, 197, 227, 245, 262, 340, 346, 373], "ζ = 3/8*": [86, 92, 103, 119, 192, 211, 234, 243, 252, 333, 354, 367], "ζ = 1/2": [81, 93, 93, 109, 215, 224, 241, 241, 243, 334, 365, 365]}, "(0, 0, ζ)": {"ζ = 0": [0, 0, 0, 94, 94, 219, 248, 248, 263, 354, 354, 394], "ζ = 1/8*": [24, 24, 38, 95, 95, 212, 248, 248, 266, 353, 353, 394], "ζ = 1/4*": [46, 46, 75, 94, 94, 195, 247, 247, 271, 351, 351, 394], "ζ = 3/8*": [63, 63, 92, 92, 108, 172, 246, 246, 275, 347, 347, 394], "ζ = 1/2": [72, 72, 89, 89, 130, 154, 245, 245, 277, 346, 346, 394]}}, "density_of_states": {"bin_width_cm-1": 20, "percent_of_modes": [0, 0, 2, 7, 13, 8, 5, 2, 3, 8, 3, 8, 14, 3, 0, 0, 2, 16, 6, 1]}, "mean_frequency_cm-1": 211, "mean_frequency_by_element_cm-1": {"Ga": 174, "Al": 306, "As": 182}, "debye_temperature_of_the_mean_frequency_K": 405, "widest_gap_cm-1": 56, "branch_groups": [{"branches": 9, "range_cm-1": [0, 277], "kinetic_energy_percent": {"As": 60, "Ga": 33}}, {"branches": 3, "range_cm-1": [333, 394], "kinetic_energy_percent": {"Al": 79, "As": 20}}], "zero_point_energy_meV_per_atom": 39.2, "vibrational_free_energy_meV_per_atom": {"50 K": 39, "100 K": 36, "200 K": 20, "298 K": -6, "600 K": -126, "1000 K": -345}, "vibrational_entropy_J_per_K_mol_atoms": {"50 K": 2.8, "100 K": 9.2, "200 K": 20.8, "298 K": 29.4, "600 K": 45.9, "1000 K": 58.4}, "isochoric_heat_capacity_J_per_K_mol_atoms": {"50 K": 5.8, "100 K": 13.0, "200 K": 20.2, "298 K": 22.5, "600 K": 24.3, "1000 K": 24.7}, "isochoric_specific_heat_at_298_K_J_per_g_K": 0.366, "mean_on_site_force_constant_N_per_m": {"Ga": 149, "Al": 164, "As": 179}, "rms_displacement_along_one_axis_at_298_K_Å": {"Ga": 0.091, "Al": 0.09, "As": 0.084}, "rms_displacement_along_one_axis_at_0_K_Å": {"Ga": 0.043, "Al": 0.051, "As": 0.04}, "rms_displacement_by_axis_at_298_K_Å": {"Ga": {"c": 0.092, "perpendicular to c": 0.091}, "Al": {"c": 0.09, "perpendicular to c": 0.09}, "As": {"c": 0.084, "perpendicular to c": 0.084}}}, "ground_state": {"method": "r²SCAN", "program": "dft", "energy_above_hull_meV_per_atom": 4, "magnetic_order": "none"}, "notes_on_the_results": {"notes": ["For the interpolation, each force constant, apart from the dipoles' part, which is summed by Ewald's method, is shared among its pair's periodic images, with weights that fall as the seventh power of their distance, and the shares are then adjusted to meet Born and Huang's conditions of rotational invariance and zero stress. That leaves the modes at the superlattice's own wavevectors as they were calculated.", "The zone's boundary is listed only where a wave doubles the cell. The softest mode there has 51% of its kinetic energy on Ga and 49% on As, and moves the atoms mostly perpendicular to c.", "The dispersion's lines are in the reciprocal axes of the conventional cell, and run from Γ up to the wave that doubles the primitive cell. A point with * is interpolated, which is least sure for the lowest branches, and can make a real mode imaginary, or an imaginary one real. At ζ = 0 the longitudinal modes have their shift for that direction."]}, "run_times": {"this_property": ["r²SCAN single point, 21 runs: from 5 s (4 atoms, 256 k-points) to 15 s (8 atoms, 128 k-points) on 4 vCPUs (AMD EPYC), summing to 4.2 min.", "r²SCAN single point, 21 runs (16 atoms, 64 k-points): 9 to 16 s each on 16 vCPUs (AMD EPYC), summing to 4.7 min.", "r²SCAN DFPT permittivity and Born charges with their ground state (4 atoms, 150 k-points, 968-point k-mesh for the density and further k-points of its own for the field's response): 30 s on 4 vCPUs (AMD EPYC).", "phonopy, phonon spectrum and thermal properties from given force constants (4 atoms): 2 s on 4 vCPUs (AMD EPYC).", "phonopy, phonon spectrum and thermal properties from given force constants (4 atoms): 2 s on 1 vCPU (Intel Xeon).", "phonopy, phonon density of states from given force constants (4 atoms): 1 s on 1 vCPU (Intel Xeon).", "phonopy, phonon dispersion from given force constants (4 atoms): 1 s on 1 vCPU (Intel Xeon).", "Together these used 95 vCPU-minutes."]}}